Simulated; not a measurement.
{"formula": "ZnNi7Fe16O32", "space_group": "P1", "property": "orbital make-up of the electronic states", "method": {"name": "r²SCAN+U (U = 2.4 eV on Ni and 2.5 eV on Fe), with Löwdin's projections of the states", "program": "our DFT code", "known_error": "In our tests on eleven compounds of Cr to Ni, VASP's U, which acts on other orbitals than our DFT code's, gave the d states 1 to 9 points more of the valence edge, in one made the lowest empty state another band's, and moved the d states' centre up by up to 0.4 eV and the anion's p down by up to 0.6 in the five where those were compared, while another choice of orbitals often changes a share by 10 to 60% of itself."}, "notes": ["Our DFT code projects the states on free atoms' orbitals, made orthogonal by Löwdin's method, and our own script averages over energy, so counts and shares are approximate.", "A shell's centre is the mean energy of the middle 80% of its filled states, over all its element's atoms, and its marks are the means around their 10% and 90% points. Its count includes its share of the bonds, so a formally empty shell has one too.", "What a shell has below the lowest energy that is counted, as in the 2s bands of N, O and F, is left out, so its count can be short.", "In our tests against measurement (in arXiv:1505.05245 and arXiv:2007.11150), r²SCAN put the d states of Zn and Cd 1.6 to 3.2 eV too high.", "Energies are from the valence-band top, and states are counted down to −12 eV, or −17 for Zn 3d. A shell may have gaps between its marks, so its centre is a mean and needn't be a level. Weight in a distant band can pull a mark far out, and the centre too.", "The U lowers the filled states of the shell that it acts on and raises the empty ones, so these figures depend on its size.", "The shares of the highest filled and the lowest empty state are means over any states that are degenerate with them. Those within 0.3 eV can differ, since a flatter band nearby can outweigh that state.", "The rest of the states lies in shells that aren't named, such as most elements' outer s, or in no orbital, as between the atoms. Most metals' empty p shells aren't projected on, so their neighbours' counts and shares take in part of that weight.", "The remaining notes are on the crystal's structure and ground state.", "In our tests on oxides, the gap in r²SCAN with a U missed measured ones by 0.5 eV on average, and was about as often too wide as too narrow.", "r²SCAN+U can choose the wrong magnetic order, or give one to a crystal that really has none."], "structure": {"cell": {"a": 8.351, "b": 8.379, "c": 8.378, "alpha": 90.31, "beta": 90.03, "gamma": 90.04}, "sites": [["Zn", "1a", 0.0003, 0.0001, 0.0003], ["Ni", "1a", 0.1209, 0.6266, 0.1239], ["Ni", "1a", 0.122, 0.1251, 0.6216], ["Ni", "1a", 0.1215, 0.8752, 0.3725], ["Ni", "1a", 0.6211, 0.1251, 0.1232], ["Ni", "1a", 0.6215, 0.3757, 0.3728], ["Ni", "1a", 0.6217, 0.6263, 0.6222], ["Ni", "1a", 0.6213, 0.8758, 0.8728], ["Fe", "1a", 0.1207, 0.3738, 0.8726], ["Fe", "1a", 0.2423, 0.2486, 0.2469], ["Fe", "1a", 0.2422, 0.751, 0.7467], ["Fe", "1a", 0.3687, 0.8756, 0.1234], ["Fe", "1a", 0.3729, 0.122, 0.8716], ["Fe", "1a", 0.3718, 0.6266, 0.3725], ["Fe", "1a", 0.3754, 0.3748, 0.6193], ["Fe", "1a", 0.4995, 0.5015, 0.9982], ["Fe", "1a", 0.501, 0.0004, 0.4975], ["Fe", "1a", 0.7424, 0.7519, 0.2471], ["Fe", "1a", 0.7439, 0.2491, 0.7477], ["Fe", "1a", 0.867, 0.3749, 0.126], ["Fe", "1a", 0.8679, 0.6313, 0.8745], ["Fe", "1a", 0.8711, 0.1241, 0.3704], ["Fe", "1a", 0.8713, 0.8766, 0.6241], ["Fe", "1a", 0.9992, 0.5023, 0.498], ["O", "1a", 0.1129, 0.3792, 0.1136], ["O", "1a", 0.1124, 0.88, 0.6184], ["O", "1a", 0.1123, 0.1221, 0.3774], ["O", "1a", 0.113, 0.6161, 0.8756], ["O", "1a", 0.1306, 0.3737, 0.6307], ["O", "1a", 0.1315, 0.6281, 0.3695], ["O", "1a", 0.1345, 0.1391, 0.8644], ["O", "1a", 0.1352, 0.8657, 0.1321], ["O", "1a", 0.3654, 0.3706, 0.8653], ["O", "1a", 0.3696, 0.6312, 0.1306], ["O", "1a", 0.3706, 0.1339, 0.6289], ["O", "1a", 0.3706, 0.8676, 0.367], ["O", "1a", 0.3725, 0.382, 0.3795], ["O", "1a", 0.3727, 0.8823, 0.8789], ["O", "1a", 0.3733, 0.1186, 0.1145], ["O", "1a", 0.3734, 0.6176, 0.6155], ["O", "1a", 0.6108, 0.8797, 0.1181], ["O", "1a", 0.6115, 0.1228, 0.8766], ["O", "1a", 0.612, 0.6208, 0.3769], ["O", "1a", 0.6129, 0.3799, 0.6195], ["O", "1a", 0.6289, 0.3723, 0.1267], ["O", "1a", 0.6295, 0.6283, 0.8678], ["O", "1a", 0.6301, 0.1312, 0.3693], ["O", "1a", 0.6302, 0.871, 0.6268], ["O", "1a", 0.8646, 0.1385, 0.134], ["O", "1a", 0.8654, 0.8654, 0.8618], ["O", "1a", 0.869, 0.6324, 0.6302], ["O", "1a", 0.8697, 0.37, 0.3667], ["O", "1a", 0.8727, 0.6178, 0.1155], ["O", "1a", 0.873, 0.8827, 0.3805], ["O", "1a", 0.8741, 0.1191, 0.615], ["O", "1a", 0.8779, 0.3826, 0.879]], "relaxed_in": "r²SCAN+U (U = 2.4 eV on Ni and 2.5 eV on Fe)", "starting_structure": "a calculated one from the Open Quantum Materials Database"}, "values": {"filled_shells": {"Zn 3d": {"electrons_per_atom": 9.9, "centre_eV": -4.68, "lower_mark_eV": -5.7, "upper_mark_eV": -2.5}, "Ni 3d": {"electrons_per_atom": 8.2, "centre_eV": -2.7, "lower_mark_eV": -5.4, "upper_mark_eV": -1.0}, "Fe 3d": {"electrons_per_atom": 5.7, "centre_eV": -5.94, "lower_mark_eV": -7.4, "upper_mark_eV": -2.1}, "O 2p": {"electrons_per_atom": 5.2, "centre_eV": -3.45, "lower_mark_eV": -6.5, "upper_mark_eV": -1.0}}, "shares_within_0.3_eV_of_the_valence_band_top_percent": {"O 2p": 71, "Ni 3d": 17, "Fe 3d": 10, "Zn 3d": 1, "the rest": 2}, "shares_within_0.3_eV_of_the_conduction_band_bottom_percent": {"Fe 3d": 91, "O 2p": 6, "Ni 3d": 1, "the rest": 2}, "shares_of_the_highest_filled_state_percent": {"O 2p": 76, "Fe 3d": 13, "Ni 3d": 10, "the rest": 1}, "shares_of_the_lowest_empty_state_percent": {"Fe 3d": 93, "O 2p": 3, "the rest": 3}, "other_spins_edge_below_the_valence_band_top_eV": 0.59, "other_spins_edge_above_the_conduction_band_bottom_eV": 0.64, "top_and_bottom_have_opposite_spins": true}, "ground_state": {"method": "r²SCAN+U", "program": "our DFT code", "energy_above_hull_meV_per_atom": 3, "magnetic_order": "ferrimagnetic"}, "run_times": {"this_property": ["Our DFT code, r²SCAN+U single point with density of states (56 atoms, 3×3×3 k-mesh, 7×7×7 k-mesh for the density of states, spin-polarised): 49 min on 16 vCPUs (Intel Xeon)."]}}